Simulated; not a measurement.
{"formula": "RbLiZnCl4", "space_group": "P2_1/m", "property": "electric field gradients and quadrupole couplings", "method": {"name": "r²SCAN+rVV10", "program": "dft", "known_error": "In our tests on 74 crystals, 83 quadrupole couplings of various elements lay typically 10% from the measured ones, and within 25% four times in five, though small ones can be far off."}, "notes": ["The gradients are for atoms at rest. Vzz is the tensor's principal value of largest size. A coupling is the size of eQVzz/h, for the isotope's tabulated quadrupole moment Q (Stone, IAEA, INDC(NDS)-0833, 2021). A site's number counts its element's sites in the structure's order.", "The remaining notes are on the crystal's structure and ground state.", "The gap of a halide in r²SCAN+rVV10 is typically 25 to 35% too narrow, by our tests."], "caution": "Some of these results are doubtful; see the notes after them.", "structure": {"cell": {"a": 5.914, "b": 6.899, "c": 9.285, "beta": 114.48}, "sites": [["Rb", "2e", 0.1392, 0.25, 0.4139], ["Li", "2e", 0.3742, 0.25, 1.006], ["Zn", "2e", 0.676, 0.25, 0.809], ["Cl", "2e", 0.0041, 0.25, 0.0411], ["Cl", "2e", 0.7527, 0.25, 0.5931], ["Cl", "4f", 0.4024, 0.0056, 0.7954]], "relaxed_in": "r²SCAN+rVV10", "starting_structure": "a calculated one from the Alexandria database"}, "values": {"sites": {"Rb": {"Vzz_1e21_V_per_m2": -1.59, "asymmetry": 0.62, "isotope": "87Rb", "quadrupole_coupling_size_MHz": 5.14, "highest_NQR_line_MHz": 2.73}, "Li": {"Vzz_1e21_V_per_m2": 0.02, "asymmetry": 0.98, "isotope": "7Li", "quadrupole_coupling_size_MHz": 0.019, "highest_NQR_line_MHz": 0.011}, "Zn": {"Vzz_1e21_V_per_m2": 3.17, "asymmetry": 0.51, "isotope": "67Zn", "quadrupole_coupling_size_MHz": 9.37, "highest_NQR_line_MHz": 2.68}, "Cl1": {"Vzz_1e21_V_per_m2": 11.8, "asymmetry": 0.52, "Vzz_axis": "towards a neighbouring Zn", "isotope": "35Cl", "quadrupole_coupling_size_MHz": 23.2, "highest_NQR_line_MHz": 12.1}, "Cl2": {"Vzz_1e21_V_per_m2": 10.9, "asymmetry": 0.18, "Vzz_axis": "towards a neighbouring Zn", "isotope": "35Cl", "quadrupole_coupling_size_MHz": 21.5, "highest_NQR_line_MHz": 10.8}, "Cl3": {"Vzz_1e21_V_per_m2": 8.68, "asymmetry": 0.16, "Vzz_axis": "towards a neighbouring Zn", "isotope": "35Cl", "quadrupole_coupling_size_MHz": 17.2, "highest_NQR_line_MHz": 8.61}}}, "ground_state": {"method": "r²SCAN+rVV10", "program": "dft", "energy_above_hull_meV_per_atom": 26, "magnetic_order": "none"}, "notes_on_the_results": {"notes": ["By Löwdin's projections, Cl1's p orbital along the axis of Vzz holds 1.81 electrons, and the two across it 1.96 each on average; Cl2's p orbital along the axis of Vzz holds 1.81 electrons, and the two across it 1.96 each on average; Cl3's p orbital along the axis of Vzz holds 1.83 electrons, and the two across it 1.94 each on average. These counts move charge from anions to cations, so they compare only between sites with like neighbours, and to about 0.03 electron. In our tests an imbalance of under 0.2 electron followed the gradient poorly.", "Where the asymmetry is near 1, Vzz's sign and axis say little.", "The remaining notes are on the crystal's structure and ground state.", "The crystal's relaxation moved far from the starting structure."]}, "run_times": {"this_property": ["r²SCAN+rVV10 single point with electric field gradients (14 atoms, 120 k-points): 7 s on 16 vCPUs (AMD EPYC).", "r²SCAN+rVV10 single point (14 atoms, 120 k-points): 10 s on 16 vCPUs (Intel Xeon).", "Together these used 4.5 vCPU-minutes."]}}